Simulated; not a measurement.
{"formula": "Sr6PN2F3", "space_group": "C2/m", "property": "lattice thermal conductivity", "of": {"temperature_K": 300}, "method": {"name": "harmonic phonons by finite displacements in r²SCAN", "program": "Our DFT code for the forces and phonopy 4.13 for the interpolation, with our own scripts for the force constants and sums", "known_error": "In our tests of r²SCAN, 11 of 136 crystals with a measured structure had an imaginary mode, and in 7 crystals whose lowest mode was at 20i to 73i cm⁻¹, VASP's lay within 9 cm⁻¹ of it."}, "notes": ["Wavevectors q are in the reciprocal axes of the conventional cell. After ≡ comes the shortest equivalent one.", "The remaining notes are on the crystal's structure and ground state.", "The gap in r²SCAN is typically 20 to 30% too narrow, by our tests."], "values": {"conductivity_W_per_m_K": null}, "structure": {"cell": {"a": 6.83, "b": 12.098, "c": 6.581, "beta": 106.78}, "sites": [["Sr", "4i", 0.3114, 0, 0.7759], ["Sr", "8j", 0.2442, 0.1848, 0.2261], ["P", "2a", 0, 0, 0], ["N", "4g", 0, 0.3345, 0], ["F", "2d", 0, 0.5, 0.5], ["F", "4h", 0, 0.1994, 0.5]], "relaxed_in": "r²SCAN", "starting_structure": "a calculated one from the Alexandria database"}, "ground_state": {"method": "r²SCAN", "program": "our DFT code", "energy_above_hull_meV_per_atom": 91, "magnetic_order": "none"}, "notes_on_the_results": {"notes": ["No conductivity was calculated, since the Boltzmann equation needs every phonon to be real.", "There are imaginary modes at 6 of the 6 wavevectors that were calculated. The lowest calculated mode is 83i cm⁻¹ at q = (1, 0, 1/2) ≡ (0, 1, 1/2). It has 77% of its kinetic energy on F and 22% on Sr, and moves the atoms mostly along b. F moves furthest. So the crystal would distort at 0 K, unless zero-point motion prevents it. Heat can make such a structure stable, which harmonic phonons can't show."]}, "run_times": {"this_property": ["Our DFT code, r²SCAN single point (12 atoms, 128 k-points): 29 s on 4 vCPUs (Intel Xeon).", "Our DFT code, r²SCAN single point, 99 runs: from 8 s (12 atoms, 128 k-points) to 64 s (24 atoms, 64 k-points) on 16 vCPUs, summing to 40 min.", "Our DFT code, r²SCAN DFPT permittivity and Born charges with their ground state (12 atoms, 4×4×4 k-mesh, further k-points of its own for the field's response): 26 s on 16 vCPUs (Intel Xeon).", "phonopy, phonon spectrum and thermal properties from given force constants (12 atoms): 13 s on 4 vCPUs (Intel Xeon).", "phonopy, phonon density of states from given force constants (12 atoms): 5 s on 4 vCPUs (Intel Xeon).", "Together these used 11 vCPU-hours."]}}